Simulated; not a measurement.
{"formula": "AgPdGaF6", "space_group": "P4_2nm", "property": "refractive index and optical absorption", "method": {"name": "r²SCAN by independent particles, moved to HSE06's gap, without excitons, local fields, phonons or spin–orbit coupling", "program": "dft", "known_error": "We have no test on magnets, and in our tests on 54 other crystals with direct gaps over 1.2 eV, it missed the refractive index measured below the gap by 3% on average."}, "notes": ["The onsets share the error of HSE06's gap. In our one test on a magnet of a 4d or 5d metal HSE06's gap was about 2 eV wider than the measured one, and in 44 magnetic insulators of 3d metals it missed by 0.7 eV on average.", "The remaining notes are on the crystal's structure and ground state.", "r²SCAN can choose the wrong magnetic order, or give one to a crystal that really has none."], "caution": "Some of these results are doubtful; see the notes after them.", "values": {"refractive_index_at_long_wavelengths": 1.68, "electronic_permittivity": 2.84, "refractive_index_at_589_nm": 1.8, "refractive_index_at_589_nm_by_polarisation": {"across c": 1.78, "along c": 1.83}, "birefringence_at_long_wavelengths": 0.036, "birefringence_at_589_nm": 0.052, "abbe_number": null, "onset_of_direct_absorption_at_1_per_μm_eV": 2.65, "onset_above_band_gap_eV": 0.02, "onset_of_direct_absorption_at_10_per_μm_eV": 2.67, "direct_absorption_at_589_nm_per_μm": 0, "efficiency_of_an_ideal_solar_cell_0.5_μm_thick_by_direct_absorption_percent": 8.0}, "structure": {"cell": {"a": 5.027, "c": 9.797}, "sites": [["Ag", "2a", 0, 0, 0], ["Pd", "2a", 0, 0, 0.3255], ["Ga", "2a", 0, 0, 0.6639], ["F", "4c", 0.1726, 0.1726, 0.5134], ["F", "4c", 0.1943, 0.1943, 0.798], ["F", "4c", 0.2345, 0.2345, 0.1752]], "relaxed_in": "r²SCAN", "starting_structure": "a calculated one from the Alexandria database"}, "ground_state": {"method": "r²SCAN", "program": "dft", "energy_above_hull_meV_per_atom": 54, "magnetic_order": "antiferromagnetic"}, "notes_on_the_results": {"notes": ["Every transition is moved up by 1.57 eV, which makes the least direct gap 2.65 eV, as in HSE06. That is also its band gap, to within 0.02 eV.", "The transition across r²SCAN's least direct gap is weak: its Kane energy 2|p|²/m is 0.02 eV, as a mean over polarisations (0.01 across c and 0.04 along c). That is summed over the 2 transitions within about 0.03 eV of the lowest. No transition at that point up to 3.0 eV higher has a mean Kane energy of 1 eV. But absorption is strong just above that gap, so the transition across the least direct gap doesn't describe the edge.", "Up to 10 eV, the mean ε₂, smoothed by 0.1 eV, has 5 peaks, of which the lowest in energy and the most prominent are 3.0 at 2.9 eV, 0.62 at 3.6 eV, 0.59 at 4.3 eV and 2.2 at 6.7 eV.", "The mean index rises by 0.2923 from 656 to 486 nm, for an Abbe number of 2.7, which doesn't count, since the crystal absorbs at or near those wavelengths.", "Sunlight (AM1.5G) offers 4.7 mA/cm² above the band gap of 2.63 eV, of which a film 500 nm thick on a mirror, with no reflection at its front, absorbs 3.7. With only the radiative loss of a perfect absorber with that gap, a film's efficiency would be 8.0%. That is as uncertain as the absorption near the edge.", "The shift exceeds the gap that it corrects, so the strength of the absorption near the edge is uncertain. Where that absorption is strong, the index is uncertain too, even at long wavelengths. In a magnet one shift for all transitions is crude, and those within an ion's own shell, which colour many such crystals, are missing.", "The order of its spins splits polarisations that the given structure makes alike, so the spread of the onsets is unsure, and the birefringence may owe something to that order.", "The remaining notes are on the crystal's structure and ground state.", "Without a U, the gap in r²SCAN of a compound with moments on an open d shell can be several times too narrow."]}, "run_times": {"this_property": ["HSE06 single point with band energies (36 atoms, 16 k-points, bands at 10 k-points, spin-polarised): 2.0 min on 32 vCPUs (AMD EPYC).", "r²SCAN single point with independent-particle optics (36 atoms, 96 k-points, 311 bands, k·p interpolation between the k-points, spin-polarised): 4.5 min on 16 vCPUs (AMD EPYC).", "r²SCAN single point with independent-particle optics (36 atoms, 96 k-points, 1 k-point for the optics, 66 empty bands, spin-polarised): 3.0 min on 16 vCPUs (AMD EPYC).", "Together these used 3.1 vCPU-hours."]}}